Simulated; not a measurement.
{"formula": "NpAsS", "space_group": "P2_1/m", "property": "plasma frequency and Fermi velocity", "method": {"name": "r²SCAN", "program": "The DFT code and BoltzTraP2 26.3.1", "known_error": "In our tests on 28 metals, its plasma frequencies missed the measured ones by 13% in the median and were mostly too high, most of all in the magnets Fe and FeSn, at 1.7 and 2.6 times the measured."}, "notes": ["BoltzTraP2 interpolated the bands from 8382 irreducible k-points. The sums over the Fermi surface are at 300 K, without spin–orbit coupling. The plasma frequency is Drude's, unscreened. All electrons are taken to have one mean free path λ, which isn't calculated. Correlations that make electrons heavier are left out.", "In reality an actinide's 5f bands are much changed by spin–orbit coupling and by correlation, which are left out, so these figures are only a rough guide wherever those bands reach the Fermi level.", "These are the figures of the magnetic order that is given, and can change much with that order.", "The remaining notes are on the crystal's structure and ground state.", "A partly filled 5f shell has several states in r²SCAN, and a calculation can end in one that is up to 0.1 eV per atom above the lowest, with another gap and another ranking of the magnetic orders. In our tests, r²SCAN's volumes for metals with moments on uranium, plutonium or americium ran from 6% too small to 15% too large. An order of the 5f electrons can distort a crystal far more here than it really does: in our tests it strained a cubic one by 3.5%.", "The ground state's moments on neptunium are the spins alone, without the orbital moments that spin–orbit coupling brings. The real moments on neptunium, and their order, may be quite different, and in many such metals they vanish.", "DFT can miss strong correlation in the 5f bands of neptunium, so the real states at the Fermi level may be quite different.", "r²SCAN can give a metal moments that are too large, or that the real one lacks, and can choose the wrong order."], "caution": "The crystal's structure or ground state is in some doubt; see the notes after the results.", "structure": {"cell": {"a": 3.946, "b": 3.898, "c": 8.544, "beta": 90.72}, "sites": [["Np", "2e", 0.2397, 0.25, 0.29], ["As", "2e", 0.7108, 0.25, 0.005], ["S", "2e", 0.2545, 0.25, 0.6299]], "relaxed_in": "r²SCAN", "starting_structure": "a calculated one from the Materials Project"}, "values": {"plasma_frequency_eV": 1.97, "rms_fermi_velocity_1e5_m_per_s": 5.41, "resistivity_times_mean_free_path_1e-16_ohm_m2": 85.9, "lowest_plasma_frequency_eV": 0.51, "highest_plasma_frequency_eV": 2.97, "resistivity_times_mean_free_path_along_best_axis_1e-16_ohm_m2": 42.5, "resistivity_times_mean_free_path_along_worst_axis_1e-16_ohm_m2": 530, "spin_polarisation_of_current_percent": -52}, "ground_state": {"method": "r²SCAN", "program": "dft", "energy_above_hull_meV_per_atom": 0, "magnetic_order": "ferromagnetic", "kind_of_order_is_decided_in_this_method": false}, "notes_on_the_results": {"notes": ["The plasma frequency is 2.97 eV along b, 1.61 along a and 0.51 along c, with a root mean square of 1.97.", "The resistivity times λ is 42.5 × 10⁻¹⁶ Ω m² along b, 106 normal to the bc plane and 530 along c, with a harmonic mean of 85.9.", "The mean plasma frequency is 0.96 eV for the majority spin and 1.72 eV for the minority spin, which add in squares. In these sums the two spins have 0.08 and 0.03 states per eV and atom, with root-mean-square velocities of 3.07 and 9.31 × 10⁵ m/s. With one relaxation time, the current's spin polarisation is 52%, in favour of the minority spin.", "The remaining notes are on the crystal's structure and ground state.", "The crystal's relaxation began in space group P4/nmm with 6 atoms in the primitive cell, and didn't keep that symmetry.", "The magnetic order is undecided, since the lowest states are too close to rank with confidence.", "Spin–orbit coupling takes the ground state's density of states at the Fermi level from 0.11 to 0.15 per eV per atom."]}, "run_times": {"this_property": ["r²SCAN single point with band energies, 21 runs (6 atoms, 648 k-points, spin-polarised): from 56 s (bands at 167 k-points) to 3.1 min (bands at 932 k-points) on 16 vCPUs, summing to 29 min.", "BoltzTraP2, band interpolation and Boltzmann transport, 4 runs (6 atoms): from 8 s (8 bands, 167 irreducible k-points) to 34 s (9 bands, 3,038 irreducible k-points) on 4 vCPUs (AMD EPYC), summing to 62 s.", "BoltzTraP2, band interpolation and Boltzmann transport (6 atoms, 9 bands, 8,382 irreducible k-points): 3.3 min on 32 vCPUs (Intel Xeon).", "Together these used 9.4 vCPU-hours."]}}